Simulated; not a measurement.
{"formula": "Ga2TeS2", "space_group": "Cc", "property": "point defect", "of": {"defect": "F on Te's site"}, "method": {"name": "r²SCAN+rVV10 supercell at one k-point, searched from several starting structures in PBEsol, corrected for its size, and set against HSE06's band edges", "program": "VASP 6.6.1, with our DFT code for the band edges and the permittivity, and pydefect 0.10.1 for the correction"}, "notes": ["Charges from +1 to −1 were calculated, in a supercell of 50 atoms whose images lie 10.5 Å apart. There, at one mean-value k-point, away from Γ, VASP relaxed eleven defect structures with PBEsol, and then, with r²SCAN+rVV10, the best at each charge that the defect held. A relaxation stops, often at its first step in the second functional, once it is predicted to gain under 4 meV more in the first or 8 meV in the second, and that gain is counted. One that runs out of steps may have up to 50 meV left. The size correction (after Kumagai and Oba) uses a static permittivity of 9.4 to 14.1 by axis.", "F₂ is taken as no richer than at 1000 K and 1 bar, and all else is at 0 K.", "The remaining notes are on the crystal's structure and ground state.", "The gap in r²SCAN+rVV10 is typically 20 to 30% too narrow, by our tests.", "With spin–orbit coupling a gap in r²SCAN+rVV10 is usually too narrow, so it needn't be nearer the real one than the gap without."], "caution": "Some of these results are doubtful; see the notes after them.", "values": {"host_band_gap_eV": 2.53, "stable_charges": [1, -1], "transition_levels": [{"charges": "+1/-1", "above_valence_band_eV": 1.34, "below_conduction_band_eV": 1.19}], "formation_energy_with_fermi_level_at_valence_band_top_eV": {"+1": 0.0, "-1": 2.67}, "formation_energy_with_fermi_level_in_mid_gap_eV": 1.26, "growth_for_these_energies": {"favours_the_defect": "most", "chemical_potentials_from_elements_at_0_K_eV": {"F": -3.7, "Te": -0.19}, "in_equilibrium_with": ["the phases into which the crystal would decompose, in its place", "solid Ga₂Te₃ from the Materials Project", "solid GaF₃ from the Materials Project", "solid Ga₇Te₁₀ from the Materials Project"]}}, "structure": {"cell": {"a": 11.956, "b": 6.483, "c": 7.385, "beta": 119.77}, "sites": [["Ga", "4a", 0, 0.0707, 0], ["Ga", "4a", 0.1481, 0.4065, 0.4809], ["Te", "4a", 0.3529, 0.3598, 0.0979], ["S", "4a", 0.0313, 0.4126, 0.1149], ["S", "4a", 0.1877, 0.0886, 0.6061]], "relaxed_in": "r²SCAN+rVV10", "starting_structure": "a calculated one from the Open Quantum Materials Database"}, "ground_state": {"method": "r²SCAN+rVV10", "program": "our DFT code", "energy_above_hull_meV_per_atom": 58, "magnetic_order": "none"}, "notes_on_the_results": {"notes": ["Aligned by the mean electrostatic potential, HSE06's valence-band top lies 0.32 eV below r²SCAN+rVV10's, and its conduction-band bottom 0.24 eV above r²SCAN+rVV10's, whose gap is 1.97 eV with the supercell's settings. These values leave out spin–orbit coupling, which narrows the ground state's gap by 0.11 eV. Unless it is said below, a deep level stays put while those edges move, so its depth changes by that edge's shift.", "The level (+1/−1) takes more than one electron at once (negative U), and there the charge 0 lies 0.47 eV higher with its electron self-trapped (and its self-interaction taken out).", "At a charge of +1, it has 2 Ga at 1.98 Å, where Te had 3 Ga at 2.60 to 2.63 Å (of which 1 Ga is now 4.13 Å away), and lies 1.1 Å off the site, and one Ga atom has moved 1.1 Å away from the defect's site. At a charge of −1, it has 2 Ga at 1.83 to 2.64 Å, where Te had 3 Ga at 2.60 to 2.63 Å (of which 1 Ga is now 2.96 Å away), and lies 1.1 Å off the site, and one Ga atom has moved 0.8 Å towards the defect's site.", "These energies put the crystal 40 meV per atom above its competing phases of other formulas, so it is taken as level with them, which narrows the chemical potentials' range or fixes them.", "The following capture's numbers are only for information, and aren't settled, since one of its two states is never stable. At a charge of 0 the defect can capture a hole from the valence-band top, which frees 1.81 eV. The atoms then move, by 8.1 amu^½ Å in mass-weighted distance, and give 1.01 eV to phonons, so the emission peaks at 0.80 eV. Of that relaxation, 0.09 eV is the correction for the cell's size, mostly for the ions' polarisation beyond it. The motion and its forces are only those within the cell. By the forces that set off that motion, the phonons' mean energy is 23 meV, and so the Huang–Rhys factor is 44. That makes the band 0.36 eV wide at half its height in the cold, and 0.55 eV at 300 K. The two states' parabolas cross 0.16 eV up, which is the classical barrier to capture without light. Any error in HSE06's gap passes into these energies. This capture is at the level (+1/0), 1.81 eV above the valence-band top and 0.72 eV below the conduction-band bottom. That isn't among the levels above, since the state at a charge of 0 misses being stable by 0.47 eV where it comes nearest. In that state the electron traps itself. 43% of its orbital is on one Ga, with 16% on one S and 11% on one Te nearby. The Ga's bond to F, of 1.98 Å, lengthens by 0.47 Å, its 2 bonds to S, of 2.21 to 2.31 Å, lengthen by between 0.11 and 0.16 Å, and its bond to Te, of 2.60 Å, lengthens by 0.18 Å. The Ga moves 0.40 Å relative to those neighbours.", "With the Fermi level at the valence-band top, the formation energy is 1.81 eV at a charge of 0. By these runs that charge is never stable.", "Only the nearest neighbours are listed, so longer bonds may be left out. HSE06 often makes so wide a gap too narrow, by a few tenths of an eV or, in the widest, by over 2 eV, so levels may lie further from one edge or both than is given, and one just inside the true gap may be missed. The edges' error also passes into the formation energies of charged states, and of those with a shallow or localised carrier.", "The remaining notes are on the crystal's structure and ground state.", "The crystal lies 58 meV per atom above another structure of this formula, one from the Materials Project in space group I4_1md."], "on_the_method": {"known_error": "Twenty donors' levels were 0.15 eV from measured ones on average, but the seven deeper than 0.1 eV were 0.4 off and the worst 1.4; formation energies were 0.5 eV off for Schottky and Frenkel pairs, nearly all in halides, and a like calculation of neutral oxygen vacancies was 0.8 eV off."}}, "run_times": {"this_property": ["Our DFT code, r²SCAN single point, 2 runs (10 atoms): 8 s (36 k-points) and 23 s (180 k-points) on 4 vCPUs (AMD EPYC).", "Our DFT code, r²SCAN single point with band energies (10 atoms, 36 k-points, bands at 90 k-points): 10 s on 16 vCPUs (AMD EPYC).", "Our DFT code, r²SCAN single point with band energies, 3 runs (10 atoms): from 8 s (36 k-points, bands at 5 k-points) to 23 s (100 k-points, bands at 4 k-points) on 4 vCPUs, summing to 42 s.", "Our DFT code, HSE06 single point with band energies (10 atoms, 36 k-points, bands at 1 k-point): 84 s on 16 vCPUs (Intel Xeon).", "Our DFT code, r²SCAN DFPT Γ-point phonons, permittivity and Born charges with their ground state (10 atoms, 60 k-points, further k-points of its own for the field's response): 44 s on 16 vCPUs (AMD EPYC).", "pydefect, finite-size charge corrections, 16 runs: 2 to 4 s each on 4 vCPUs, summing to 44 s.", "Its runs, timed or not, include those on the perfect crystal, and any on an element, but not those behind its hull of competing phases."]}}